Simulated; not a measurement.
{"formula": "RuSi", "space_group": "Pm-3m", "property": "lattice thermal conductivity", "of": {"temperature_K": 600}, "method": {"name": "the phonons' Boltzmann equation with three-phonon, four-phonon and isotope scattering but none by electrons, and wave-like tunnelling between branches, on forces from r²SCAN", "program": "The DFT code, phono3py 4.13 and FourPhonon 1.3, with our own scripts for the force constants", "known_error": "In our test on six metals, against the lattice's part in published calculations that have the electrons' scattering, three came within 15% and three were about 2 to 4 times too high, and four carbides and nitrides that we checked for their high values were 4 to 9 times too high."}, "notes": ["The conductivity is a mean over directions, for the perfect lattice as it is at 0 K, whether or not that survives to this temperature.", "The force constants were fitted to the forces in 72 randomly displaced supercells, without the long-range forces of Born charges, which need a gap.", "In r²SCAN the crystal has no gap, or one of under 0.1 eV. Heat that electrons carry, which is most of a good metal's, is left out, and so is their scattering of phonons. In our test, InAs, InSb and black phosphorus, whose calculated gaps are under 0.1 eV, came within 13% of their measured conductivities. Cu, TiC and θ-TaN came within 15% of the lattice's part in published calculations that have that scattering, but W was 4 times as high. Al was about 2 to 3.5 times as high as published even without it. TiN, HfN, TaC and NbC, which were checked for their high values, were 4 to 9 times as high as published lattice parts.", "The strongest bonds set the cubic forces' share, which says little of a loosely held atom.", "The carriers' medians are weighted by the heat that each mode carries, and that of the free path needn't be the product of the other two. These medians follow whichever modes still carry the heat, so more scattering can raise them.", "Branches are counted from the lowest at each wavevector.", "The phonons' mesh has 9,261 wavevectors, and a listed mode's share of the heat is that of all its equivalent wavevectors together. The modes nearest Γ also stand for the longer waves that the mesh misses, so their shares, and those of the lowest frequencies, depend on the mesh.", "Tunnelling between branches is in the conductivity, and is left out of the shares of the heat and of the medians.", "The grains' walls are taken to scatter every phonon.", "The heat capacity and the diffusivity too are the vibrations' alone.", "The supercells' electrons are smeared by 0.2 eV, which weakens any anomaly that comes from the Fermi surface.", "Wavevectors q are in the reciprocal axes of the conventional cell.", "The remaining notes are on the crystal's structure and ground state.", "A real form can lie above another if it is made at high pressure or temperature. DFT can also misrank two forms, as r²SCAN puts rutile above anatase, and hcp Co above bcc."], "values": {"conductivity_W_per_m_K": 9.4, "isotopically_pure_conductivity_W_per_m_K": 9.8, "conductivity_in_100_nm_grains_W_per_m_K": 8.3, "frequency_below_which_heat_is_carried_in_100_nm_grains_cm-1": {"50%": 169, "90%": 253}, "percent_of_heat_by_the_lowest_three_branches_in_100_nm_grains": 90, "lattice_thermal_diffusivity_mm2_per_s": 2.9, "isochoric_heat_capacity_MJ_per_m3_K": 3.24, "heat_carriers": {"median_free_path_nm": 7.3, "median_speed_km_per_s": 3.7, "median_lifetime_ps": 2.3, "percent_of_heat_capacity_that_carries_half_the_heat": 7.4}, "frequency_below_which_heat_is_carried_cm-1": {"50%": 163, "90%": 245}, "percent_of_heat_by_frequency_cm-1": {"0 to 50": 8, "50 to 100": 13, "100 to 150": 21, "150 to 200": 28, "200 to 250": 21, "250 to 300": 4, "over 300": 5}, "percent_of_heat_by_branch": {"1": 22, "2": 35, "3": 33, "4": 3, "5": 1, "6": 5}, "modes_that_carry_the_most_heat": [{"branch": 3, "at": "q = (1/21, 0, 0)", "equivalent_wavevectors": 6, "frequency_cm-1": 43, "speed_km_per_s": 7.8, "lifetime_ps": 29, "percent_of_heat": 3.8}, {"branch": 2, "at": "q = (1/21, 1/21, 0)", "equivalent_wavevectors": 12, "frequency_cm-1": 37, "speed_km_per_s": 4.7, "lifetime_ps": 21, "percent_of_heat": 1.7}, {"branch": 3, "at": "q = (1/21, 1/21, 0)", "equivalent_wavevectors": 12, "frequency_cm-1": 54, "speed_km_per_s": 6.7, "lifetime_ps": 9.4, "percent_of_heat": 1.6}, {"branch": 3, "at": "q = (2/21, 1/21, 0)", "equivalent_wavevectors": 24, "frequency_cm-1": 88, "speed_km_per_s": 6.8, "lifetime_ps": 4.7, "percent_of_heat": 1.2}, {"branch": 3, "at": "q = (1/7, 1/21, 0)", "equivalent_wavevectors": 24, "frequency_cm-1": 124, "speed_km_per_s": 6.4, "lifetime_ps": 4.4, "percent_of_heat": 0.9}, {"branch": 2, "at": "q = (2/21, 1/21, 0)", "equivalent_wavevectors": 24, "frequency_cm-1": 51, "speed_km_per_s": 5.0, "lifetime_ps": 6.3, "percent_of_heat": 0.9}, {"branch": 3, "at": "q = (2/21, 1/21, 1/21)", "equivalent_wavevectors": 24, "frequency_cm-1": 91, "speed_km_per_s": 6.5, "lifetime_ps": 3.9, "percent_of_heat": 0.9}, {"branch": 3, "at": "q = (4/21, 2/21, 1/21)", "equivalent_wavevectors": 48, "frequency_cm-1": 161, "speed_km_per_s": 5.3, "lifetime_ps": 2.6, "percent_of_heat": 0.8}], "heat_capacity_weighted_anharmonic_linewidth_percent_of_frequency": 3.1, "cubic_forces_at_classical_thermal_displacements_percent_of_harmonic": 21, "four_phonon_percent_of_heat_carrying_phonons_scattering": 11, "tunnelling_percent_of_conductivity": 2}, "structure": {"cell": {"a": 2.913}, "sites": [["Ru", "1a", 0, 0, 0], ["Si", "1b", 0.5, 0.5, 0.5]], "relaxed_in": "r²SCAN", "starting_structure": "a calculated one from the Materials Project"}, "ground_state": {"method": "r²SCAN", "program": "dft", "energy_above_hull_meV_per_atom": 10, "magnetic_order": "none"}, "notes_on_the_results": {"notes": ["The conductivity would be 15% higher without four-phonon scattering, and 2% lower in the relaxation-time approximation.", "Our own correction for the longest sound waves, which phono3py's mesh samples poorly, gives 4% of the conductivity.", "By the fitted force constants, the lowest optical mode at Γ is 237 cm⁻¹, with 78% of its kinetic energy on Si and 22% on Ru; and the lowest mode of the waves that double the cell, at X, is 119 cm⁻¹, moving the atoms mostly across the wavevector, with 100% of its kinetic energy on Ru.", "A separate calculation of its harmonic spectrum, by frozen waves, found no imaginary mode at its own wavevectors.", "The remaining notes are on the crystal's structure and ground state.", "The crystal lies 10 meV per atom above another structure of this formula, one from the Materials Project in space group P2_13."]}, "run_times": {"this_property": ["Drawing of randomly displaced supercells: 1 s on 4 vCPUs (AMD EPYC).", "r²SCAN single point, 72 runs: from 7 s (18 atoms, 81 k-points) to 35 s (30 atoms, 120 k-points) on 16 vCPUs (AMD EPYC), summing to 16 min.", "r²SCAN single point, 4 runs (72 k-points): from 11 s (16 atoms) to 14 s (18 atoms) on 4 vCPUs (AMD EPYC), summing to 50 s.", "phono3py and FourPhonon, phonon Boltzmann transport with three-phonon scattering and randomly sampled four-phonon processes, after a fit of force constants to given forces (2 atoms, 9,261 three-phonon q-points): 2.9 min on 16 vCPUs (AMD EPYC).", "Together these used 5.0 vCPU-hours."]}}